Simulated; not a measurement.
{"formula": "Rb3PaF8", "space_group": "I4/mmm", "property": "spin–orbit splittings at the band edges", "method": {"name": "r²SCAN with spin–orbit coupling", "program": "dft", "known_error": "In our tests on 11 semiconductors with no atom heavier than tellurium, r²SCAN's split-off energies were typically 5% under the measured ones (in Carrier and Wei, arXiv:cond-mat/0403409), while its gaps are usually too narrow, and its spin splittings have had only one test against measurement (Sakano et al., arXiv:1205.3005)."}, "notes": ["The bands, and so the gap, were made self-consistent with spin–orbit coupling, with no atom moved.", "The crystal has an inversion, which with time reversal keeps every level twofold, so no band's spins are split.", "Coordinates of k are in the reciprocal axes of the conventional cell.", "The remaining notes are on the crystal's structure and ground state.", "Few compounds of Pa have been made, so a missing competing phase is likelier than usual.", "Where empty 5f levels set the gap, that in r²SCAN can be far narrower than a hybrid functional's, and we haven't tested it against measurement.", "With spin–orbit coupling a gap in r²SCAN is usually too narrow, so it needn't be nearer the real one than the gap without."], "structure": {"cell": {"a": 6.176, "c": 12.193}, "sites": [["Rb", "2a", 0, 0, 0], ["Rb", "4d", 0, 0.5, 0.25], ["Pa", "2b", 0, 0, 0.5], ["F", "16m", 0.2071, 0.2071, 0.3949]], "relaxed_in": "r²SCAN", "starting_structure": "a calculated one from the Alexandria database"}, "values": {"r²SCAN_gap_without_the_coupling_eV": 5.09, "r²SCAN_gap_with_the_coupling_eV": 4.86, "valence_top_at": "zone-boundary point k = (0, 0, 1)", "conduction_bottom_at": "zone-boundary point k = (0.5, 0, 0.5)", "valence_spin_splitting_meV": 0, "valence_spin_splitting_coefficient_α_eV_Å": 0, "conduction_spin_splitting_meV": 0, "conduction_spin_splitting_coefficient_α_eV_Å": 0}, "ground_state": {"method": "r²SCAN", "program": "dft", "energy_above_hull_meV_per_atom": 0, "magnetic_order": "none"}, "notes_on_the_results": {"notes": ["Without the coupling, neither edge is a threefold level that lies clear of the other bands, so no split-off energy is given."]}, "run_times": {"this_property": ["r²SCAN+SOC single point with band energies (12 atoms, 36 k-points, with a search for the band edges over many further k-points): 9 s on 16 vCPUs (Intel Xeon)."]}}